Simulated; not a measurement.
{"formula": "Ba3SrRu2O9", "space_group": "P-3m1", "property": "effective masses", "method": {"name": "r²SCAN without spin–orbit coupling or phonons, as the bare bands' conductivity masses, averaged over each edge's carriers at 300 K", "program": "The DFT code and BoltzTraP2 26.3.1", "known_error": "We have no test on magnets or on bands as narrow as its holes', whose masses depend strongly on the functional, and whose real carriers often hop as small polarons."}, "notes": ["A carrier's mass is the harmonic mean over directions.", "The distance to the next band is the least at one k-point, among the states within 0.1 eV of the edge.", "The moments are held in their order, which a real crystal may have lost at 300 K. Another order, even of nearly the same energy, can halve or double a heavy mass.", "The remaining notes are on the crystal's structure and ground state.", "r²SCAN can choose the wrong magnetic order, or give one to a crystal that really has none."], "caution": "Some of these results are doubtful; see the notes after them.", "structure": {"cell": {"a": 5.868, "c": 7.411}, "sites": [["Ba", "1a", 0, 0, 0], ["Ba", "2d", "1/3", "2/3", 0.3112], ["Sr", "1b", 0, 0, 0.5], ["Ru", "2d", "1/3", "2/3", 0.8428], ["O", "3e", 0.5, 0, 0], ["O", "6i", 0.1813, 0.8187, 0.6985]], "relaxed_in": "r²SCAN", "starting_structure": "a calculated one from the Alexandria database"}, "values": {"electron_mass_mₑ": 2.2, "electron_masses_by_direction_mₑ": {"in the ab plane": 1.7, "along c": 5.5}, "electron_density_of_states_mass_mₑ": 5.1, "effective_density_of_conduction_states_at_300_K_per_cm3": 2.9e+20, "conduction_bottom_at": "M", "distance_to_the_next_conduction_band_of_its_spin_eV": 0.19, "hole_mass_mₑ": 3.6, "hole_masses_by_direction_mₑ": {"in the ab plane": 3.0, "along c": 6.1}, "hole_density_of_states_mass_mₑ": 8.2, "effective_density_of_valence_states_at_300_K_per_cm3": 5.9e+20, "valence_top_at": "L", "distance_to_the_next_valence_band_of_its_spin_eV": 0.05}, "ground_state": {"method": "r²SCAN", "program": "dft", "energy_above_hull_meV_per_atom": 0, "magnetic_order": "antiferromagnetic"}, "notes_on_the_results": {"notes": ["The gap of these bands, 1.28 eV, is well under HSE06's, 2.60, so their edges may be other states than the real ones, or have other shapes.", "The remaining notes are on the crystal's structure and ground state.", "Without a U, the gap in r²SCAN of a compound with moments on an open d shell can be several times too narrow.", "The ground state leaves out spin–orbit coupling, which is strong on Ru, and can change or remove the moments, and with them the order and any gap."]}, "run_times": {"this_property": ["r²SCAN single point with band energies, 5 runs (15 atoms, 240 k-points, spin-polarised): from 21 s (bands at 38 k-points) to 78 s (bands at 320 k-points) on 16 vCPUs (AMD EPYC), summing to 4.0 min.", "BoltzTraP2, band interpolation and Boltzmann transport (15 atoms, 12 bands, 494 irreducible k-points): 8 s on 4 vCPUs (Intel Xeon).", "Together these used 64 vCPU-minutes."]}}